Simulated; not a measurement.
{"formula": "NaBaPdH3", "space_group": "P6_3/mmc", "property": "point defect", "of": {"defect": "H vacancy"}, "method": {"name": "HSE06 supercell at one k-point, with the atoms held where r²SCAN left them after a search in PBEsol, and corrected for its size", "program": "VASP 6.6.1, with our DFT code for the band gap and the permittivities, and pydefect 0.10.1 for the correction"}, "notes": ["Charges from +3 to −1 were calculated, in a supercell of 72 atoms whose images lie 10.5 Å apart. There, at one mean-value k-point, away from Γ, VASP relaxed nine defect structures with PBEsol, and then, with r²SCAN, the best at each charge that the defect held. A relaxation stops, often at its first step in the second functional, once it is predicted to gain under 4 meV more in the first or 8 meV in the second, and that gain is counted. One that runs out of steps may have up to 50 meV left. The size correction (after Kumagai and Oba) uses a static permittivity of 12.8 to 17.0 by axis.", "The remaining notes are on the crystal's structure and ground state.", "The gap in r²SCAN is typically 20 to 30% too narrow, by our tests."], "values": {"host_band_gap_eV": 2.34, "stable_charges": [1, 0, -1], "transition_levels": [{"charges": "+1/0", "above_valence_band_eV": 1.33, "below_conduction_band_eV": 1.01}, {"charges": "0/-1", "above_valence_band_eV": 1.91, "below_conduction_band_eV": 0.44}]}, "structure": {"cell": {"a": 6.066, "c": 6.055}, "sites": [["Na", "2a", 0, 0, 0], ["Ba", "2c", "1/3", "2/3", 0.25], ["Pd", "2d", "1/3", "2/3", 0.75], ["H", "6h", 0.8312, 0.6624, 0.25]], "relaxed_in": "r²SCAN", "starting_structure": "a measured one from the Crystallography Open Database"}, "ground_state": {"method": "r²SCAN", "program": "our DFT code", "energy_above_hull_meV_per_atom": 0, "magnetic_order": "none"}, "notes_on_the_results": {"notes": ["VASP then ran HSE06 on three of the defect's structures and on the perfect cell, with the atoms held. Those are the states that were stable in r²SCAN or might become so, and the hybrid hasn't tested any other charge. The valence-band top is the perfect cell's highest level, moved by r²SCAN's step from its k-point to the true top, and the gap of 2.3 eV is HSE06's by our DFT code.", "As the Fermi level rises through the gap, the defect's charge goes from +1 to 0, then −1. (+1/0) lies 1.33 eV above the valence-band top and 1.01 eV below the conduction-band bottom. (0/−1) lies 1.91 eV above the valence-band top and 0.44 eV below the conduction-band bottom.", "Counting from the valence-band top, the study from r²SCAN's energies, in the same gap, has (+1/0) at 1.32 eV; (0/−1) at 1.86 eV.", "At a charge of +1, its nearest Pd (at first 1.73 Å away) moves about 0.4 Å outwards. At a charge of 0, with one unpaired electron and 56% of the atoms' spin on one Pd and four Ba, its nearest Pd (at first 1.73 Å away) moves about 0.3 Å outwards. At a charge of −1, its nearest Pd (at first 1.73 Å away) moves about 0.1 Å inwards."], "on_the_method": {"known_error": "This sort of defect wasn't checked systematically, but donors' levels deeper than 0.1 eV were 0.3 eV from measured ones on average, and anion vacancies' 0.5 eV."}}, "run_times": {"this_property": ["Our DFT code, r²SCAN single point (12 atoms, 4×4×4 k-mesh): 4 s on 4 vCPUs (AMD EPYC).", "Our DFT code, HSE06 single point with band energies (12 atoms, 4×4×4 k-mesh, bands at 4 k-points): 53 s on 16 vCPUs (Intel Xeon).", "Our DFT code, r²SCAN single point with band energies (12 atoms, 5×5×5 k-mesh, bands at 4 k-points): 11 s on 4 vCPUs (Intel Xeon).", "Our DFT code, r²SCAN DFPT Γ-point phonons, permittivity and Born charges with their ground state (12 atoms, 5×5×5 k-mesh, further k-points of its own for the field's response): 29 s on 16 vCPUs (Intel Xeon).", "Our DFT code, r²SCAN DFPT Γ-point phonons with their ground state (12 atoms, 7×7×7 k-mesh): 37 s on 16 vCPUs (Intel Xeon).", "pydefect, finite-size charge corrections, 11 runs: 2 to 3 s each on 4 vCPUs (AMD EPYC), summing to 27 s.", "Its runs, timed or not, include those on the perfect crystal, and the semilocal search for the defect's structures."]}}